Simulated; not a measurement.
{"formula": "Ca3PdIn3Ge2", "space_group": "P-62m", "property": "optical response and colour of a metal", "method": {"name": "r²SCAN", "program": "dft", "known_error": "In our tests on 21 metals, its reflectance near 633 nm missed the measured one by 4 percentage points in the median, but by 19 to 28 in copper, TiN and AuAl₂, and in an earlier test by 38 in VN."}, "notes": ["The spectrum is that of independent particles, without local fields or spin–orbit coupling. The free electrons' damping isn't calculated, but taken as 0.1 eV. The transitions between bands are smeared by 0.1 eV, and their lifetimes, which would smooth peaks and dips, are left out.", "A reflectance is a flat surface's at normal incidence, and the colour is that of its mirror reflection in daylight. They and ε are means over polarisations. The film is free-standing and has that mean ε, and the sunlight is AM1.5G. The sphere is far smaller than the wavelength, and a value for a range is a mean over photon energy. The dip is the lowest clear local minimum from 390 to 750 nm, and its place is only rough.", "The lowest plasmon is taken as the first energy at which ε₁ rises through zero with an ε₂ under 2, or under 5 if that zero is sharp. The strongest peak of energy loss can lie far higher. Over 8 eV ε₁ often grazes zero, so the plasmon can be many eV wide, and another zero could have counted. Its energy hasn't been tested against measurement."], "values": {"unscreened_plasma_energy_of_free_electrons_eV": 3.25, "least_unscreened_plasma_energy_over_polarisations_eV": 3.14, "polarisation_of_plasmon_and_onset": "none, as they are those of the mean ε", "lowest_plasmon_eV": 12.56, "interband_onset_eV": null, "reflectance_percent": {"450 nm": 52, "550 nm": 59, "633 nm": 57, "650 nm": 55}, "permittivity_at_633_nm": {"ε1": 5.9, "ε2": 30}, "dip_in_reflectance": {"wavelength_nm": 410, "reflectance_percent": 47}, "interband_ε2": {"0.5 eV": 17, "0.75 eV": 21, "1 eV": 22, "1.25 eV": 28, "1.5 eV": 27, "2 eV": 30, "3 eV": 14, "5 eV": 5.4}, "colour_CIELAB": {"L*": 81, "a*": -3, "b*": 6, "C*": 7}, "sunlight_absorbed_by_an_opaque_piece_percent": 45, "daylight_through_a_10_nm_film_percent": 19, "width_of_hyperbolic_range_eV": 0.0, "absorption_of_a_small_sphere_in_water_um2_per_um3": {"400 to 700 nm": 17, "700 to 1350 nm": 4.6}, "mean_interband_ε2_from_800_to_2500_nm": 24}, "structure": {"cell": {"a": 7.344, "c": 4.429}, "sites": [["Ca", "3f", 0.4176, 0, 0], ["Pd", "1a", 0, 0, 0], ["In", "3g", 0.756, 0, 0.5], ["Ge", "2d", "1/3", "2/3", 0.5]], "relaxed_in": "r²SCAN", "starting_structure": "a calculated one from the Open Quantum Materials Database"}, "ground_state": {"method": "r²SCAN", "program": "dft", "energy_above_hull_meV_per_atom": 0, "magnetic_order": "none"}, "notes_on_the_results": {"notes": ["The free electrons' plasma energy is 3.25 eV (3.1 across c and 3.5 along c). The mean ε₁ first rises through zero at 0.50 eV, but with an ε₂ of 25 that is too damped to count as a plasmon. The lowest zero that is sharp, or has little loss, is the plasmon at 12.56 eV.", "Up to 8 eV, the mean ε₂ of the transitions between bands has local peaks of 29 at 1.4 eV and 30 at 2.0 eV. It is already over 1 at 0.3 eV, the lowest energy that is looked at, so no onset is given. A clear window, in which it stays under 1 just above the plasmon, is looked for only where the plasmon lies under 5 eV.", "At 633 nm, depending on the polarisation, it reflects 59% across c and 53% along c, a contrast of 6 points.", "Between 0.5 and 5 eV, a small sphere of it in water absorbs with its most prominent peak at 2.84 eV, where its cross-section for each volume is 27 μm² per μm³ and ε is −1.0 + 5.3i for the polarisation that absorbs most. By 5 eV that cross-section has risen further, to 106. The sphere's plasmon needs ε₁ near −3.5 and a small ε₂.", "From 2.95 eV to 4.60 eV, ε₁ is negative for one polarisation and positive for another, and that is the widest of several such stretches. But to count as hyperbolic it has to be larger in size than ε₂ in both, and no such range is 0.05 eV wide. Within that stretch it comes nearest at 3.31 eV, where ε is −8.2 + 15i across c and 3.6 + 6.4i along c."]}, "run_times": {"this_property": ["r²SCAN single point with independent-particle optics (9 atoms, 360 k-points, 137 bands, k·p interpolation between the k-points): 92 s on 4 vCPUs (AMD EPYC)."]}}